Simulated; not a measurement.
{"formula": "Ta7Nb2Pd", "space_group": "P-1", "property": "Bader charges", "method": {"name": "r²SCAN, with Bader's analysis of the density", "program": "our DFT code", "known_error": "In our tests on over 100 crystals, our DFT code's and VASP's mean charges of an element differed by 0.01 e in the median, and by about 0.3 e at most, in perchlorates, where our DFT code's match a calculation with all the electrons."}, "notes": ["Sites are numbered by element in the order of the structure's list, and are given only where an element's atoms differ by 0.05 e or more.", "A Bader charge is not an oxidation state: in a salt it's usually smaller, and in an alloy it also counts how the atoms share the space.", "Our own script averages the atoms' charges, and gives any maximum of the density on a bond between two like atoms of a non-metal or metalloid to those atoms.", "Electrons between the atoms, as in an electride, count as an atom's unless the density has a maximum there.", "The values leave out spin–orbit coupling."], "values": {"mean_charges_e": {"Ta": 0.1, "Nb": 0.17, "Pd": -1.07}, "charges_of_unlike_sites_e": {"Ta1": 0.31, "Ta2": -0.06, "Ta3": 0.14, "Ta4": 0.13}, "mean_basin_volumes_Å3": {"Ta": 17.7, "Nb": 16.9, "Pd": 19.2}}, "structure": {"cell": {"a": 2.86, "b": 5.451, "c": 11.619, "alpha": 82.58, "beta": 85.37, "gamma": 80.04}, "sites": [["Ta", "1a", 0, 0, 0], ["Ta", "2i", 0.1054, 0.0995, 0.6004], ["Ta", "2i", 0.2026, 0.1965, 0.1973], ["Ta", "2i", 0.3051, 0.2948, 0.8022], ["Nb", "2i", 0.4036, 0.4007, 0.3951], ["Pd", "1e", 0.5, 0.5, 0]], "relaxed_in": "r²SCAN", "starting_structure": "a calculated one from the Alexandria database"}, "ground_state": {"method": "r²SCAN", "program": "our DFT code", "energy_above_hull_meV_per_atom": 50, "magnetic_order": "none"}, "run_times": {"this_property": ["Our DFT code, r²SCAN single point with Bader charges (10 atoms, 546 k-points): 26 s on 16 vCPUs (AMD EPYC)."]}}